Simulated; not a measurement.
{"formula": "InNb3(PO4)6", "space_group": "R3", "property": "piezoelectric response", "method": {"name": "r²SCAN, from the Berry phases and stresses of strained cells, the Born charges and the vibrations at Γ, at 0 K", "program": "dft", "known_error": "In our tests of r²SCAN on three crystals like wurtzite, d₃₃ was 2 to 20% from the measured one, and a soft crystal's coefficients, or those whose electrons' and atoms' parts largely cancel, can be much further off."}, "notes": ["The coefficients are the independent ones of one domain, in Voigt's notation, with x along a and y in the plane of a and b. e is for a held strain, and d for a free crystal. Both change sign in the inverted crystal.", "The remaining notes are on the crystal's structure and ground state.", "In a wide-gap oxide of Ti, V, Nb, Ta, Mo or W, the gap in r²SCAN is typically 0 to 15% below the measured edge of absorption, by our tests."], "structure": {"cell": {"a": 8.691, "c": 22.374}, "sites": [["In", "3a", 0, 0, 0.0006], ["Nb", "3a", 0, 0, 0.2186], ["Nb", "3a", 0, 0, 0.5009], ["Nb", "3a", 0, 0, 0.7171], ["P", "9b", 0.0019, 0.7181, 0.1087], ["P", "9b", 0.0557, 0.3835, 0.2763], ["O", "9b", 0.0058, 0.8136, 0.4545], ["O", "9b", 0.0174, 0.1902, 0.2689], ["O", "9b", 0.0531, 0.8432, 0.7647], ["O", "9b", 0.0616, 0.8389, 0.0558], ["O", "9b", 0.1588, 0.4811, 0.2199], ["O", "9b", 0.1594, 0.6874, 0.8322], ["O", "9b", 0.1704, 0.4431, 0.6143], ["O", "9b", 0.1803, 0.4631, 0.3307]], "relaxed_in": "r²SCAN", "starting_structure": "a guess, made by putting other elements into another crystal's structure, and relaxing or resizing it with learned potentials"}, "values": {"largest_longitudinal_e_C_per_m2": 0.19, "largest_longitudinal_d_pC_per_N": 1.9, "largest_shear_d_pC_per_N": 3.5, "size_of_hydrostatic_d_pC_per_N": 1.7, "largest_longitudinal_g_mV_m_per_N": 19.9, "largest_thickness_coupling_k2_percent": 0.3, "largest_shear_thickness_coupling_k2_percent": 0.2, "largest_clamped_film_e31f_C_per_m2": 0.19, "largest_harvesting_figure_GPa": 0.38, "e_C_per_m2": {"e11": 0.04, "e14": -0.07, "e15": 0.08, "e22": 0.07, "e31": 0.19, "e33": 0.03}, "d_pC_per_N": {"d11": 0.3, "d14": -1.4, "d15": 1.3, "d22": 0.6, "d31": 1.8, "d33": -1.9}, "elastic_constants_GPa": {"C11": 125, "C12": 22.9, "C13": 42.3, "C33": 65.6, "C44": 48.0, "C14": -11.5, "C15": 0.3}}, "ground_state": {"method": "r²SCAN", "program": "dft", "energy_above_hull_meV_per_atom": 0, "magnetic_order": "none"}, "notes_on_the_results": {"notes": ["The longitudinal e is largest in size along (x, y, z) = (−0.15, 0.85, 0.50), at +0.19 C/m². Of that, −0.01 comes from the electrons with the atoms held, and +0.20 from the atoms' shifts, to which the vibration at 325 cm⁻¹ (72% O and 25% Nb, by kinetic energy) gives +0.14.", "A plate's most nearly longitudinal thickness vibration has a coupling k² of up to 0.3%, with the plate's normal along (x, y, z) = (−0.58, −0.58, 0.56). Along it, the static permittivity with the cell held is 10.8, and the stiffness against stretching is 135 GPa. A shear thickness vibration's k² is up to 0.2%, with the normal along (x, y, z) = (0.97, 0.23, 0.11). Its motion is along (x, y, z) = (−0.13, 0.77, −0.62), with an e of 0.12 C/m² in size and a stiffness at zero field of 59.3 GPa. The static permittivity along that normal is 10.9.", "In a film that its substrate holds in the plane, the transverse coefficient e₃₁,f, which is the charge on its faces for a stretch in the plane, is up to 0.19 C/m² in size, with the film's normal along (x, y, z) = (−0.48, 0.00, 0.87). With that normal, e₃₁,f is +0.19 C/m² for a stretch along (x, y, z) = (0.28, 0.95, 0.15), against +0.06 for one across that. Of the +0.19, +0.06 comes from the electrons with the atoms held, and +0.13 from the atoms' shifts, to which the vibration at 100 cm⁻¹ (85% O, by kinetic energy) gives +0.16. The harvesting figure e₃₁,f²/ε is up to 0.38 GPa, with the normal along (x, y, z) = (−0.48, 0.00, 0.88), where the film's relative permittivity is 10.7.", "In size, the largest longitudinal d is 1.9 pC/N, along c. The largest voltage coefficient g of a plate with electrodes on its faces, which is d over the free crystal's permittivity, both along its normal, is 19.9 mV m/N, along c. The largest shear coefficient of any cut is 3.5 pC/N in size, with the field along (x, y, z) = (−0.41, −0.41, 0.82), and the shear in a plane that contains the field. The hydrostatic coefficient, which is the polarisation that an equal pressure on all sides gives, is 1.7 pC/N in size. For a field along the polar axis, in whichever sense gives the larger result, the least of the three principal strain coefficients is −1.8 pC/N."]}, "run_times": {"this_property": ["r²SCAN DFPT Γ-point phonons, permittivity and Born charges with their ground state (34 atoms, 25 k-points, further k-points of its own for the field's response): 70 s on 16 vCPUs (AMD EPYC).", "r²SCAN single point with Berry-phase polarisation (34 atoms, 3×3×3 k-mesh): 51 s on 4 vCPUs (Intel Xeon).", "r²SCAN single point with Berry-phase polarisation, 4 runs (34 atoms, 3×3×3 k-mesh): 7 to 11 s each on 16 vCPUs (AMD EPYC), summing to 34 s.", "Together these used 31 vCPU-minutes."]}}